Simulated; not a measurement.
{"formula": "NaNiO2", "space_group": "C2/m", "property": "the elastic constants, and the bulk, shear and Young's moduli", "method": {"name": "small strains, starting from the crystal as relaxed in rVV10", "program": "VASP 6.6.1", "run_in": "rVV10", "as_run": ["VASP strained the relaxed crystal, in rVV10."], "by_quantity": ["bulk modulus: rVV10, Hill's mean"], "in_general": "The cell is strained slightly along each independent direction, its atoms are relaxed, and the elastic constants are read from the stresses, in the ground state's own method and magnetic order. The moduli are Hill's means for a dense polycrystal at 0 K. They say how a perfect crystal gives at first, and nothing of when it yields or breaks. Our DFT code, VASP or ABINIT gives the forces and stresses, and our own scripts fit the constants to them. Outside our DFT code they also relax the atoms, and they correct VASP's stress for its cutoff.", "caveats": ["The ground state's runs didn't search the filling of the open d or f shell, so a state of lower energy, perhaps with a gap, may have been missed."]}, "notes": ["VASP strained the relaxed crystal, in rVV10."], "values": {"bulk_modulus_in_GPa": 117, "shear_modulus_in_GPa": 67, "Young's_modulus_in_GPa": 169}, "structure": {"cell": {"a": 5.462, "b": 2.88, "c": 5.585, "beta": 111.26}, "sites": [["Na", "2a", 0, 0, 0], ["Ni", "2d", 0, 0.5, 0.5], ["O", "4i", 0.2136, 0, 0.6981]], "relaxed_in": "rVV10", "starting_structure": "a measured one from the Crystallography Open Database"}, "notes_on_the_results": {"notes": ["Elastic constants in GPa (atoms relaxed under strains of about 2%, x along a and y in the plane of a and b): C₁₁ = 173, C₁₂ = 89.6, C₁₃ = 59.8, C₂₂ = 288, C₂₃ = 70.6, C₃₃ = 189, C₄₄ = 64.5, C₅₅ = 61.6, C₆₆ = 76.7, C₁₅ = 9.4, C₂₅ = 12.5, C₃₅ = 10.6, C₄₆ = 19.4.", "A polycrystal, by Hill's mean: bulk modulus 117 GPa, shear modulus 67.0 GPa, Young's modulus 169 GPa, Poisson's ratio 0.26."]}, "run_times": {"this_calculation": ["The learned potential PET-OMat, finite-difference Hessian to precondition DFT's relaxation, 9 runs (4 atoms): 8 to 10 s each on 4 vCPUs (AMD EPYC), summing to 77 s.", "VASP, rVV10 relaxation in a fixed cell for the elastic constants, 9 runs (4 atoms, 26×26×26 k-mesh, spin-polarised): from 2.3 h (2 steps) to 5.6 h (3 steps) on 16 vCPUs, summing to 30 h.", "Together these used 486 vCPU-hours."]}}